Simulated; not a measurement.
{"formula": "ScCrMn", "space_group": "Amm2", "property": "orbital make-up of the electronic states", "method": {"name": "r²SCAN, with Löwdin's projections of the states", "program": "our DFT code", "known_error": "In our tests on 61 crystals, our DFT code and VASP agreed within 0.05 eV on a centre and 1 point on a share nine times in ten, but another choice of orbitals often changes a share by 10 to 60% of itself, and typically moves a centre by 0.1 eV, or by 0.3 for an early metal's d and 0.7 for a metal's p."}, "notes": ["Our DFT code projects the states on free atoms' orbitals, made orthogonal by Löwdin's method, and our own script averages over energy, so counts and shares are approximate.", "A shell's centre is the mean energy of the middle 80% of its filled states, over all its element's atoms, and its marks are the means around their 10% and 90% points. Its count includes its share of the bonds, so a formally empty shell has one too.", "Energies are from the Fermi level, and states are counted down to −12 eV, or −17 for Sc 3d and Cr 3d. A shell may have gaps between its marks, so its centre is a mean and needn't be a level. Weight in a distant band can pull a mark far out, and the centre too.", "Densities of states are of both spins, and are converged to about 5%, except beside narrow peaks and in dips. Those at the Fermi level are averaged over about 0.1 eV, so beside a steep edge they take in its tail.", "The rest of the states lies in shells that aren't named, such as most elements' outer s, or in no orbital, as between the atoms. Most metals' empty p shells aren't projected on, so their neighbours' counts and shares take in part of that weight.", "The d shell of Sc is wide enough to take in part of the neighbours' states, so its weight in the filled states and at the Fermi level can be too high.", "The remaining notes are on the crystal's structure and ground state.", "r²SCAN puts the magnetic metals Cr, Fe and Co too low in energy beside many of their compounds, so one that has been made can seem unstable, most of all where that element is among its competing phases.", "r²SCAN can give a metal moments that are too large, or that the real one lacks, and can choose the wrong order.", "r²SCAN's large moments on Cr or Mn made several metals' volumes over 5% too large in our tests."], "caution": "The crystal's structure or ground state is in some doubt; see the notes after the results.", "structure": {"cell": {"a": 8.544, "b": 5.302, "c": 9.301}, "sites": [["Sc", "4c", 0.1845, 0, 0], ["Sc", "4c", 0.3106, 0, 0.3263], ["Cr", "4c", 0.2525, 0, 0.6609], ["Cr", "4d", 0, 0.2348, 0.2511], ["Mn", "2a", 0, 0, 0.4985], ["Mn", "2b", 0.5, 0, 0.8269], ["Mn", "4e", 0.5, 0.2401, 0.0738]], "relaxed_in": "r²SCAN", "starting_structure": "a calculated one from the Materials Project"}, "values": {"filled_shells": {"Sc 3d": {"electrons_per_atom": 1.8, "centre_eV": -1.5, "lower_mark_eV": -3.6, "upper_mark_eV": -0.2}, "Cr 3d": {"electrons_per_atom": 5.0, "centre_eV": -2.04, "lower_mark_eV": -3.1, "upper_mark_eV": -0.8}, "Mn 3d": {"electrons_per_atom": 5.6, "centre_eV": -3.02, "lower_mark_eV": -4.0, "upper_mark_eV": -1.1}}, "states_at_the_fermi_level_per_eV_per_atom": 0.78, "mean_states_per_eV_per_atom_in_ranges_from_the_fermi_level": {"−1.5 to 0 eV": 0.84, "−0.3 to 0 eV": 0.84, "0 to 0.3 eV": 0.84, "0 to 1.5 eV": 1.06}, "shares_at_the_fermi_level_percent": {"Sc 3d": 35, "Cr 3d": 20, "Mn 3d": 20, "the rest": 25}, "states_at_the_fermi_level_per_eV_per_atom_of_its_element": {"Sc 3d": 0.81, "Cr 3d": 0.47, "Mn 3d": 0.46}}, "ground_state": {"method": "r²SCAN", "program": "our DFT code", "energy_above_hull_meV_per_atom": 44, "magnetic_order": "antiferromagnetic"}, "notes_on_the_results": {"notes": ["Within 1.5 eV of the Fermi level the density of states, per eV and atom and averaged over about 0.1 eV, is highest (1.68) at the upper end of that range. Within 1.5 eV of the Fermi level it is lowest (0.66) at −0.75 eV.", "The remaining notes are on the crystal's structure and ground state.", "In its magnetic order, a distortion strains the crystal by up to 1.1% and shifts atoms by up to 0.08 Å, which is averaged out in the structure that is given."]}, "run_times": {"this_property": ["Our DFT code, r²SCAN single point with density of states (24 atoms, 112 k-points, 768-point k-mesh for the density of states, spin-polarised): 8.8 min on 16 vCPUs (Intel Xeon)."]}}